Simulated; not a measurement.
{"formula": "NaErP4O12", "space_group": "P2_1/c", "property": "orbital make-up of the electronic states", "method": {"name": "r²SCAN, with Löwdin's projections of the states", "program": "our DFT code", "known_error": "In our tests on 61 crystals, our DFT code and VASP agreed within 0.05 eV on a centre and 1 point on a share nine times in ten, but another choice of orbitals often changes a share by 10 to 60% of itself, and typically moves a centre by 0.1 eV, or by 0.3 for an early metal's d and 0.7 for a metal's p."}, "notes": ["Our DFT code projects the states on free atoms' orbitals, made orthogonal by Löwdin's method, and our own script averages over energy, so counts and shares are approximate.", "A shell's centre is the mean energy of the middle 80% of its filled states, over all its element's atoms, and its marks are the means around their 10% and 90% points. Its count includes its share of the bonds, so a formally empty shell has one too.", "What a shell has below the lowest energy that is counted, as in the 2s bands of N, O and F, is left out, so its count can be short.", "Energies are from the valence-band top, and states are counted down to −12 eV. A shell may have gaps between its marks, so its centre is a mean and needn't be a level. Weight in a distant band can pull a mark far out, and the centre too.", "The shares of the highest filled and the lowest empty state are means over any states that are degenerate with them. Those within 0.3 eV can differ, since a flatter band nearby can outweigh that state.", "The d shell of Er is wide enough to take in part of the neighbours' states, so its weight in the filled states can be too high.", "The remaining notes are on the crystal's structure and ground state.", "Er is calculated as trivalent, with its 4f electrons held in the core, so their moment and levels are left out. Its PAW file is pslibrary's, regenerated with an added f projector that was set by agreement with VASP.", "The gap in r²SCAN is usually too narrow, but the 4f levels that are left out, above all Pr's and Tb's, can really lie inside a wide gap, and make the real one narrower still."], "caution": "Some of these results are doubtful; see the notes after them.", "values": {"filled_shells": {"Er 5d": {"electrons_per_atom": 1.1, "centre_eV": -3.57, "lower_mark_eV": -5.7, "upper_mark_eV": -1.0}, "P 3p": {"electrons_per_atom": 1.1, "centre_eV": -5.59, "lower_mark_eV": -9.9, "upper_mark_eV": -1.9}, "O 2p": {"electrons_per_atom": 5.0, "centre_eV": -2.73, "lower_mark_eV": -6.9, "upper_mark_eV": -0.5}}, "shares_within_0.3_eV_of_the_valence_band_top_percent": {"O 2p": 97, "P 3p": 1, "the rest": 2}, "shares_within_0.3_eV_of_the_conduction_band_bottom_percent": {"Er 5d": 6, "O 2p": 4, "P 3p": 1, "the rest": 90}, "shares_of_the_highest_filled_state_percent": {"O 2p": 97, "P 3p": 1, "the rest": 2}, "shares_of_the_lowest_empty_state_percent": {"Er 5d": 4, "O 2p": 3, "P 3p": 1, "the rest": 93}}, "structure": {"cell": {"a": 7.144, "b": 12.98, "c": 11.925, "beta": 126.06}, "sites": [["Na", "4e", 0.0607, 0.2233, 0.0613], ["Er", "4e", 0.4636, 0.2193, 0.9767], ["P", "4e", 0.0053, 0.6037, 0.2557], ["P", "4e", 0.1111, 0.6155, 0.7367], ["P", "4e", 0.3461, 0.629, 0.1974], ["P", "4e", 0.4347, 0.0919, 0.7025], ["O", "4e", 0.0735, 0.5124, 0.7918], ["O", "4e", 0.0935, 0.6281, 0.1632], ["O", "4e", 0.1028, 0.1499, 0.8973], ["O", "4e", 0.1938, 0.6115, 0.4075], ["O", "4e", 0.2064, 0.1676, 0.2979], ["O", "4e", 0.2233, 0.689, 0.8545], ["O", "4e", 0.2892, 0.5811, 0.7039], ["O", "4e", 0.3351, 0.7124, 0.1079], ["O", "4e", 0.3483, 0.164, 0.5844], ["O", "4e", 0.354, 0.5211, 0.1359], ["O", "4e", 0.367, 0.1118, 0.7973], ["O", "4e", 0.476, 0.1326, 0.15]], "relaxed_in": "r²SCAN", "starting_structure": "a calculated one from the Materials Project"}, "ground_state": {"method": "r²SCAN", "program": "our DFT code", "energy_above_hull_meV_per_atom": 0, "magnetic_order_without_4f_moments": "none"}, "notes_on_the_results": {"notes": ["The rest of the states lies in shells that aren't named, such as most elements' outer s, or in no orbital, as between the atoms. At the conduction-band bottom it is so large that the named shells are a poor description. Most metals' empty p shells aren't projected on, so their neighbours' counts and shares take in part of that weight."]}, "run_times": {"this_property": ["Our DFT code, r²SCAN single point with density of states (72 atoms, 36 k-points, 240-point k-mesh for the density of states): 5.0 min on 16 vCPUs (AMD EPYC)."]}}